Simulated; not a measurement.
{"formula": "MgHgTe2", "space_group": "I-42d", "property": "Bader charges", "method": {"name": "r²SCAN+rVV10, with Bader's analysis of the density", "program": "our DFT code", "known_error": "In our tests on over 100 crystals, our DFT code's and VASP's mean charges of an element differed by 0.01 e in the median, and by about 0.3 e at most, in perchlorates, where our DFT code's match a calculation with all the electrons."}, "notes": ["A Bader charge is not an oxidation state: in a salt it's usually smaller, and in an alloy it also counts how the atoms share the space.", "Our own script averages the atoms' charges, and gives any maximum of the density on a bond between two like atoms of a non-metal or metalloid to those atoms.", "The values leave out spin–orbit coupling.", "The remaining notes are on the crystal's structure and ground state.", "The gap in r²SCAN+rVV10 is typically 20 to 30% too narrow, by our tests.", "With spin–orbit coupling a gap in r²SCAN+rVV10 is usually too narrow, so it needn't be nearer the real one than the gap without."], "values": {"mean_charges_e": {"Mg": 1.6, "Hg": 0.2, "Te": -0.9}, "mean_basin_volumes_Å3": {"Mg": 7.6, "Hg": 29.7, "Te": 49.4}}, "structure": {"cell": {"a": 6.464, "c": 13.029}, "sites": [["Mg", "4a", 0, 0, 0], ["Hg", "4b", 0, 0, 0.5], ["Te", "8d", 0.2431, 0.25, 0.125]], "relaxed_in": "r²SCAN+rVV10", "starting_structure": "a calculated one from the Alexandria database"}, "ground_state": {"method": "r²SCAN+rVV10", "program": "our DFT code", "energy_above_hull_meV_per_atom": 15, "magnetic_order": "none"}, "run_times": {"this_property": ["Our DFT code, r²SCAN+rVV10 single point with Bader charges (8 atoms, 147 k-points): 31 s on 4 vCPUs (AMD EPYC)."]}}